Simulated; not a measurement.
{"formula": "C12H20Cl8N2Ni3O2", "space_group": "P-1", "property": "magnetic ground state among collinear orders", "method": {"name": "r²SCAN+rVV10", "program": "dft", "known_error": "On insulators without a U in our tests, it told rightly whether a magnet has a net moment or is an antiferromagnet in 124 of 135, missed measured ordered moments by 0.4 μB on average, and gave an order to 9 of 22 that really have none. Its competing phases and elements may have used one too. Put on one zero, their energies agreed within 0.13 meV per atom in nine of ten, but about one magnetic run in fifty ended in another state."}, "notes": ["The moments are spins alone, and a site's is that within a sphere whose radius is about 0.4 of its atom's shortest bond.", "A label such as Ni1 counts that element's sites, in the structure's order.", "Without a U, the gap in r²SCAN+rVV10 of a compound with moments on an open d shell can be several times too narrow."], "caution": "Some of these results are doubtful; see the notes after them.", "structure": {"cell": {"a": 7.533, "b": 8.318, "c": 9.391, "alpha": 85.69, "beta": 83.35, "gamma": 69.54}, "sites": [["N", "2i", 0.0603, 0.2892, 0.3056], ["H", "2i", 0.0513, 0.288, 0.1972], ["H", "2i", 0.0882, 0.2765, 0.7064], ["H", "2i", 0.2207, 0.6639, 0.3888], ["H", "2i", 0.2293, 0.6565, 0.6603], ["H", "2i", 0.2663, 0.3522, 0.9691], ["H", "2i", 0.3503, 0.2294, 0.2713], ["H", "2i", 0.353, 0.1543, 0.9559], ["H", "2i", 0.4635, 0.121, 0.6389], ["H", "2i", 0.4436, 0.3341, 0.5945], ["H", "2i", 0.4473, 0.8249, 0.5348], ["Ni", "1a", 0, 0, 0], ["Ni", "2i", 0.3804, 0.7162, 1.0028], ["C", "2i", 0.0819, 0.2805, 0.5913], ["C", "2i", 0.0929, 0.686, 0.4614], ["C", "2i", 0.1011, 0.6816, 0.6077], ["C", "2i", 0.2314, 0.2541, 0.3529], ["C", "2i", 0.2484, 0.2506, 0.4984], ["C", "2i", 0.438, 0.2176, 0.5511], ["O", "2i", 0.3611, 0.2499, 0.0057], ["Cl", "2i", 0.0712, 0.6878, 0.0058], ["Cl", "2i", 0.2263, 0.9282, 0.1737], ["Cl", "2i", 0.2743, 0.9505, 0.8292], ["Cl", "2i", 0.485, 0.4907, 0.1775]], "relaxed_in": "r²SCAN+rVV10", "starting_structure": "a measured one from the Crystallography Open Database"}, "values": {"magnetic_order": "antiferromagnetic", "kind_of_order_is_decided_in_this_method": true, "net_moment_μB_per_formula_unit": 0.0, "site_moments_μB": {"Ni1": [1.6, -1.6], "Ni2": [1.59, -1.59], "Cl1": [0.09, -0.09], "Cl2": [0.11, -0.11], "Cl3": [0.1, -0.1], "Cl4": [0.1, -0.1]}, "list_of_orders": [{"order": "the ground state's order (spins opposed in none of the Ni1–Ni2 pairs at 3.01 Å, all of the Ni2–Ni2 pairs at 5.61 Å and none of the Ni1–Ni1 pairs at 9.39 Å)", "energy_meV_per_magnetic_atom": -1.8}, {"order": "spins opposed in none of the Ni1–Ni2 pairs at 3.01 Å, all of the Ni2–Ni2 pairs at 5.61 Å and all of the Ni1–Ni1 pairs at 9.39 Å", "energy_meV_per_magnetic_atom": -1.8}, {"order": "spins opposed in all of the Ni1–Ni2 pairs at 3.01 Å, all of the Ni2–Ni2 pairs at 5.61 Å and all of the Ni1–Ni1 pairs at 9.39 Å", "energy_meV_per_magnetic_atom": -1.4}, {"order": "parallel spins", "energy_meV_per_magnetic_atom": 0}]}, "ground_state": {"method": "r²SCAN+rVV10", "program": "dft", "energy_above_hull_meV_per_atom": 107}, "notes_on_the_results": {"notes": ["By their coarse meshes of k-points, the list's energies can be several meV off.", "Spins are parallel out to 3.41 Å, and opposed in all of the Ni2–Ni2 pairs at 5.61 Å and in all of the Ni1–Ni2 pairs at 5.92 Å. The spins form alternating (1 −1 0) layers, 1.5 Å apart.", "This is the lowest state found from 18 collinear starts. The list's distances and energies, per Ni, are from rougher runs with fewer k-points, on the structure relaxed from parallel spins. With the full k-points, and relaxed only where that promised a gain, this state lies 1.8 meV per Ni below parallel spins. Relaxing this order promised next to no gain, so its structure is the one to which the parallel start relaxed. The list leaves out further states, from −1.4 up."]}}